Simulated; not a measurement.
{"formula": "ScMn2Pd5", "space_group": "I4/mmm", "property": "relaxed structure and formation energy", "method": {"name": "r²SCAN", "program": "dft", "known_error": "On magnetic metals in our tests, it missed measured formation enthalpies by 0.08 eV per atom and volumes by 2% on average. Its competing phases and elements may have used any of our builds. Put on one zero, their energies agreed within 0.13 meV per atom in nine of ten, but about one magnetic run in fifty ended in another state."}, "notes": ["A learned potential took the relaxation's first steps, and DFT finished it. No distortion of lower symmetry was looked for, except any that an order of spins or orbitals brings, so the crystal may be unstable against one.", "The hull is built from a list of measured and predicted phases of these elements, in the same method. Most of those were relaxed by a learned potential and then loosely by DFT, which in a few left the potential's cell as it was.", "In our tests the cohesive energies of 22 transition metals missed by 0.4 eV per atom on average, and a compound carries its elements' errors in proportion.", "The states at the Fermi level are averaged over about 0.1 eV.", "A label such as Pd1 counts that element's sites, in the structure's order.", "The formation energy is relative to hcp Sc (ferromagnetic in r²SCAN, unlike the real metal; the moments lower that metal by about 40 meV per Sc atom), antiferromagnetic δ-Mn (lower in r²SCAN than its usual form) and fcc Pd (ferromagnetic in r²SCAN, unlike the real metal; the moments lower that metal by about 10 meV per Pd atom).", "Our list of phases has no other structure of this formula, so none was compared.", "r²SCAN can give a metal moments that are too large, or that the real one lacks, and can choose the wrong order."], "structure": {"cell": {"a": 4.027, "c": 15.065}, "sites": [["Sc", "2a", 0, 0, 0], ["Mn", "4e", 0, 0, 0.2511], ["Pd", "2b", 0, 0, 0.5], ["Pd", "8g", 0, 0.5, 0.1318]], "relaxed_in": "r²SCAN", "before_relaxation": {"source": "a calculated one from the Alexandria database", "space_group": "I4/mmm", "cell": {"a": 4.084, "c": 14.989}, "sites": [["Sc", "2a", 0, 0, 0], ["Mn", "4e", 0, 0, 0.2497], ["Pd", "2b", 0, 0, 0.5], ["Pd", "8g", 0, 0.5, 0.1333]]}}, "values": {"formation_energy_eV_per_atom": -0.683, "energy_above_hull_meV_per_atom": 23, "cohesive_energy_eV_per_atom": 4.56, "band_gap_eV": 0.0, "states_at_fermi_level_per_eV_per_atom": 0.34, "unenhanced_sommerfeld_coefficient_mJ_per_K2_per_mol_of_atoms": 0.81, "density_g_per_cm3": 9.34, "volume_Å3_per_atom": 15.27, "magnetic_order": "antiferromagnetic", "kind_of_order_is_decided_in_this_method": true, "net_moment_μB_per_formula_unit": 0.0, "dimensions_of_bonding": 3, "is_polar": false, "nearest_neighbours_Å": {"Mn–Pd": 2.68, "Pd–Pd": 2.83, "Sc–Pd": 2.83}, "neighbours": {"Sc": "12 Pd (8 at 2.83 and 4 at 2.85 Å) [cuboctahedron]", "Mn": "8 Pd (4 at 2.68 and 4 at 2.70 Å) and 4 Mn at 2.85 Å [cuboctahedron]", "Pd1": "8 Pd at 2.83 Å and 4 Sc at 2.85 Å [cuboctahedron]", "Pd2": "4 Mn (2 at 2.68 and 2 at 2.70 Å), 2 Sc at 2.83 Å and 6 Pd (2 at 2.83 and 4 at 2.85 Å) [cuboctahedron]"}, "shortest_distances_of_other_pairs_Å": {"Sc–Mn": 3.78}, "lowest_mixture_of_other_formulas": [{"formula": "MnPd", "space_group": "P4/mmm", "share_of_atoms": 0.5, "formation_energy_eV_per_atom": -0.544, "structure_is_from": "the Materials Project"}, {"formula": "ScPd3", "space_group": "Pm-3m", "share_of_atoms": 0.5, "formation_energy_eV_per_atom": -0.867, "structure_is_from": "the Materials Project"}], "energy_above_that_mixture_meV_per_atom": 23}, "run_times": {"relaxation_and_ground_state": ["The learned potential PET-OMat, first guess at the structure, which DFT may not use (8 atoms): 7 s on 4 vCPUs (Intel Xeon).", "r²SCAN single point, 7 runs (spin-polarised): from 9 s (8 atoms, 64 k-points) to 32 s (16 atoms, 144 k-points, light settings) on 4 vCPUs (AMD EPYC), summing to 2.4 min.", "r²SCAN single point, 5 runs (16 atoms, spin-polarised): from 11 s to 18 s (both of those: 144 k-points, light settings) on 16 vCPUs (AMD EPYC), summing to 71 s.", "r²SCAN relaxation, 4 runs (spin-polarised): from 11 s (8 atoms, 400 k-points, 4 steps) to 29 s (16 atoms, 392 k-points, 4 steps) on 16 vCPUs (AMD EPYC), summing to 76 s.", "r²SCAN single point with band energies (16 atoms, 392 k-points, bands at 103 k-points, spin-polarised): 42 s on 16 vCPUs (AMD EPYC).", "Together these used 60 vCPU-minutes."]}}